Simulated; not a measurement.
{"reaction": "[BH2(OEt)]2 → 2 BH2(OEt)", "what": "Splitting the dimer of ethoxyborane, in the gas", "ligands": {"OEt": "ethoxo"}, "about": "Each species is calculated as one uncharged molecule in vacuum, in its lowest form found, whatever its form in a real solid, liquid or vapour. Molecules are chosen to fill series, and some have never been made.", "series": ["Splitting the dimer of MH2(OEt), in the gas", "Splitting the dimer of B(OEt)Z2, in the gas", "Splitting the dimer of BH2Z, in the gas"], "method": {"program": "The DFT code, in Gaussian basis sets, with all electrons and scalar relativity (X2C).", "structures": "Shapes, conformers and spins were searched with the learned potential OrbMol-v2. The lowest few of each spin were then relaxed in PBE0-D3(BJ), which also gave the harmonic vibrations. That used x2c-TZVPPall on C and H, and the energies' basis on other atoms.", "energies": "Single points on those structures, each with a search for lower electronic states, in x2c-TZVPPall (quadruple zeta from K on) with added diffuse functions, and with no counterpoise correction. Open shells are unrestricted, and so is a singlet where that lowers it. Each species has the spin that is lowest in ωB97M-V, which is the main method. ωB97M(2) is a double hybrid.", "CCSD(T)": "On restricted Hartree–Fock orbitals, in x2c-TZVPPall, plus MP2's change on going to x2c-QZVPPall with added diffuse functions. Hf to Hg instead have cc-pwCVTZ-PP and cc-pwCVQZ-PP, with core potentials. The valence is correlated, with any shells just under it, and the rest is frozen. It isn't extrapolated to a complete basis.", "thermal_terms": "An ideal gas at 1 bar, of rigid rotors with PBE0-D3(BJ)'s unscaled harmonic vibrations. The entropy of modes under about 100 cm⁻¹ is damped by Grimme's formula. Only one conformer counts, so entropies and free energies of floppy molecules are rough. All the methods share these terms, and the spin–orbit shift.", "charges_and_bond_orders": "Intrinsic charges and spin populations come from the DFT code's own form of intrinsic atomic orbitals, and bond orders are Wiberg–Mayer indices in similar orbitals.", "spin_orbit_coupling": "Only degenerate radicals' first-order lowering is counted, from their PBE0 orbitals, or for a free atom from the DFT code's built-in PBE atom."}, "check_against_measurements": "This reaction counts as unchecked, as the check had too few cases like it. On 20 measured enthalpies of splitting dimers (halides of Li, Na, K, Al, Ga, In, Sn and Fe, and Al2Me6), ωB97M-V is off by a mean of 5 kJ/mol (3.1%), and passes the marks that were set beforehand.", "check_of_the_search": "Of 139 random reactions that were searched again, with 2.5 times the effort and other random starts, 0 of 263 species and 2 of 32 saddles came out over 4 kJ/mol lower. The largest fall in a barrier was 41 kJ/mol (13%). The reaction enthalpies moved by a mean of 0.1 kJ/mol (0.04%). That leaves out 1 whose repeat hadn't ended.", "products_less_reactants": {"enthalpy_at_298_K_kJ_per_mol": {"ωB97M-V": 49.7, "PBE0-D3(BJ)": 54.6, "r²SCAN-D4": 50.6, "ωB97M(2)": 48.5, "CCSD(T)": 50.4}, "agreement": "The 5 values agree on its sign. They span 6 kJ/mol, or 12% of ωB97M-V's.", "its_parts_kJ_per_mol": {"ωB97M-V electronic energy": 59.8, "spin–orbit shift": 0.0, "PBE0-D3(BJ) zero-point energy": -14.2, "heating to 298 K": 4.1}, "PBE0-D3(BJ)_entropy_at_298_K_J_per_mol_K": 205, "ωB97M-V_Gibbs_energy_at_1_bar_kJ_per_mol": {"298 K": -11, "500 K": -53, "700 K": -95}, "D3(BJ)_dispersion's_part_of_PBE0's_value_kJ_per_mol": 13.9}, "ceilings_on_the_rate": {"method": "A rough ceiling, as no path was searched: the equilibrium constant, times the rate at which the two products would rejoin if every collision of hard spheres 5 Å across did so, and at most kT/h. A barrier to rejoining, a change of spin or the need to line up makes the real rate lower, perhaps by powers of ten. It's the forward rate alone, in the high-pressure limit, so a small molecule at a reactor's pressure can be far slower, and a surface far faster. The rates aren't checked against measurements, and an error of 10 kJ/mol changes one 8-fold at 300 °C. The methods share their entropies, whose error can be tenfold too, and isn't in the spread.", "200 °C": "In every method it's at the cap that kT/h sets, 10^13.0 per s, so the energies don't limit it.", "300 °C": "In every method it's at the cap that kT/h sets, 10^13.1 per s, so the energies don't limit it.", "400 °C": "In every method it's at the cap that kT/h sets, 10^13.1 per s, so the energies don't limit it."}, "species": [{"species": "[BH2(OEt)]2", "name": "ethoxyborane dimer", "formula": "C4H14B2O2", "spin": "singlet", "starts_relaxed": {"by the learned potential": 64, "by DFT, until clearly higher": 2}, "in_PBE0-D3(BJ)": {"bonds_to_the_centre": [{"ligand": "H", "count": 4, "distances_Å": {"B–H": 1.205}, "bond_order": 0.96, "relaxed_force_constant_N_per_m": 347, "ligand's_intrinsic_charge_e": -0.01}, {"ligand": "OEt", "count": 2, "binds": "bridging", "distances_Å": {"B–O": [1.539, 1.541]}, "sum_of_those_bonds'_orders": 1.4, "ligand's_intrinsic_charge_e": -0.04}], "angles_degrees": {"H–B–H": [117], "H–B–O": [111, 112], "O–B–O": [90]}, "distance_between_the_centres_Å": 2.177, "bond_order_between_the_centres": 0.03, "centre's_charge_e": {"intrinsic": 0.07, "Bader": 2.06}, "dipole_moment_D": 0.03, "highest_filled_level_eV": -7.42, "orbital_gap_eV": 7.32, "zero_point_energy_kJ_per_mol": 499.0, "entropy_at_298_K_J_per_mol_K": 401, "strongest_harmonic_infrared_bands_[cm⁻¹,km/mol]": [[924, 144], [1106, 349], [1195, 335], [2498, 268], [2571, 358]], "atoms_Å": "B 0.000 0.000 0.000; H -0.925 0.002 -0.772; H 0.953 0.677 -0.288; C 0.499 -2.632 -1.693; C -0.149 -2.540 -0.338; O 0.398 -1.437 0.388; H 1.578 -2.765 -1.599; H 0.091 -3.483 -2.241; H 0.309 -1.729 -2.275; H -1.231 -2.402 -0.417; H 0.044 -3.432 0.260; B -0.072 -1.176 1.831; H -1.030 -1.848 2.108; H 0.847 -1.186 2.610; C -0.544 1.462 3.525; C 0.100 1.363 2.169; O -0.461 0.264 1.445; H -1.621 1.607 3.434; H -0.125 2.310 4.071; H -0.361 0.558 4.108; H 1.181 1.213 2.245; H -0.086 2.255 1.570"}}, {"species": "BH2(OEt)", "name": "ethoxyborane", "formula": "C2H7BO", "spin": "singlet", "starts_relaxed": {"by the learned potential": 32, "by DFT, until clearly higher": 1}, "in_PBE0-D3(BJ)": {"bonds_to_the_centre": [{"ligand": "H", "count": 2, "distances_Å": {"B–H": 1.196}, "bond_order": 0.97, "relaxed_force_constant_N_per_m": 373, "ligand's_intrinsic_charge_e": 0.01}, {"ligand": "OEt", "count": 1, "distances_Å": {"B–O": 1.338}, "bond_order": 1.31, "relaxed_force_constant_N_per_m": 709, "ligand's_intrinsic_charge_e": -0.13}], "angles_degrees": {"H–B–H": [123], "H–B–O": [117, 120]}, "centre's_charge_e": {"intrinsic": 0.15, "Bader": 2.05}, "dipole_moment_D": 1.76, "highest_filled_level_eV": -8.53, "orbital_gap_eV": 8.07, "zero_point_energy_kJ_per_mol": 242.4, "entropy_at_298_K_J_per_mol_K": 303, "strongest_harmonic_infrared_bands_[cm⁻¹,km/mol]": [[1380, 106], [1406, 92], [1441, 100], [2538, 114], [2645, 177]], "atoms_Å": "B 0.000 0.000 0.000; H 0.635 -0.488 -0.888; H -0.815 -0.617 0.634; C 0.513 2.376 2.401; C -0.454 1.975 1.316; O 0.231 1.289 0.276; H -0.004 2.950 3.172; H 1.316 2.991 1.993; H 0.957 1.496 2.869; H -1.249 1.335 1.712; H -0.916 2.857 0.866"}}], "notes_on_the_results": {"remarks": ["The dimer is bridged by 2 OEt."]}, "run_times": ["search over shapes, conformers and spins, with the learned potential OrbMol-v2, 2 runs (11 to 22 atoms): 32 to 172 s each on 4 vCPUs (AMD EPYC).", "PBE0-D3(BJ) relaxations and vibrations, in the DFT code (22 atoms): 114 s on 8 vCPUs (AMD EPYC).", "single points in four functionals, with PBE0's charges and bond orders, in the DFT code (22 atoms): 101 s on 8 vCPUs (AMD EPYC).", "PBE0-D3(BJ) relaxations and vibrations, in the DFT code (11 atoms): 57 s on 4 vCPUs (AMD EPYC).", "single points in four functionals, with PBE0's charges and bond orders, in the DFT code (11 atoms): 55 s on 4 vCPUs (AMD EPYC).", "CCSD(T) in a triple-zeta basis, and MP2 in a quadruple-zeta one, in the DFT code (22 atoms): 409 s on 16 vCPUs (AMD EPYC).", "CCSD(T) in a triple-zeta basis, and MP2 in a quadruple-zeta one, in the DFT code (11 atoms): 28 s on 8 vCPUs (AMD EPYC)."]}